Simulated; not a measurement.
{"formula": "Ba3SiO", "space_group": "Pm-3m", "property": "plasma frequency and Fermi velocity", "method": {"name": "r²SCAN+rVV10", "program": "The DFT code and BoltzTraP2 26.3.1", "known_error": "In our tests on 28 metals, its plasma frequencies missed the measured ones by 13% in the median and were mostly too high, most of all in the magnets Fe and FeSn, at 1.7 and 2.6 times the measured."}, "notes": ["BoltzTraP2 interpolated the bands from 819 irreducible k-points. The sums over the Fermi surface are at 300 K, without spin–orbit coupling. The plasma frequency is Drude's, unscreened. All electrons are taken to have one mean free path λ, which isn't calculated. Correlations that make electrons heavier are left out."], "caution": "Some of these results are doubtful; see the notes after them.", "structure": {"cell": {"a": 5.336}, "sites": [["Ba", "3c", 0, 0.5, 0.5], ["Si", "1a", 0, 0, 0], ["O", "1b", 0.5, 0.5, 0.5]], "relaxed_in": "r²SCAN+rVV10", "starting_structure": "a calculated one from the Materials Project"}, "values": {"plasma_frequency_eV": 0.41, "rms_fermi_velocity_1e5_m_per_s": 3.26, "resistivity_times_mean_free_path_1e-16_ohm_m2": null}, "ground_state": {"method": "r²SCAN+rVV10", "program": "dft", "energy_above_hull_meV_per_atom": 35, "magnetic_order": "none"}, "notes_on_the_results": {"notes": ["On their own k-mesh, these sums have 0.018 states per eV and atom at the Fermi level.", "The resistivity times λ is 1000 × 10⁻¹⁶ Ω m² in all directions. A product of over 999 isn't given as a value, since it is only rough, and the k-mesh's noise can make it far too low.", "In this method it has few carriers, whose number rests on a slight overlap of the bands, so these figures are only rough.", "The remaining notes are on the crystal's structure and ground state.", "The crystal lies 35 meV per atom above another structure of this formula, one from the Materials Project in space group Pnma.", "The ground state's bands, in r²SCAN+rVV10, touch or overlap only slightly, and that functional can close a real gap."]}, "run_times": {"this_property": ["r²SCAN+rVV10 single point with band energies, 3 runs (5 atoms, 500 k-points): from 7 s (bands at 60 k-points) to 14 s (bands at 140 k-points) on 4 vCPUs (AMD EPYC), summing to 29 s.", "r²SCAN+rVV10 single point with band energies, 6 runs (5 atoms, 500 k-points): from 7 s (bands at 320 k-points) to 14 s (bands at 819 k-points) on 16 vCPUs (AMD EPYC), summing to 52 s.", "BoltzTraP2, band interpolation and Boltzmann transport, 5 runs (5 atoms, 8 bands): from 3 s (28 irreducible k-points) to 15 s (819 irreducible k-points) on 4 vCPUs (AMD EPYC), summing to 30 s.", "Together these used 18 vCPU-minutes."]}}